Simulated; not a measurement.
{"formula": "CoNi2Pt6", "space_group": "P-1", "property": "orbital make-up of the electronic states", "method": {"name": "r²SCAN, with Löwdin's projections of the states", "program": "our DFT code", "known_error": "In our tests on 61 crystals, our DFT code and VASP agreed within 0.05 eV on a centre and 1 point on a share nine times in ten, but another choice of orbitals often changes a share by 10 to 60% of itself, and typically moves a centre by 0.1 eV, or by 0.3 for an early metal's d and 0.7 for a metal's p."}, "notes": ["Our DFT code projects the states on free atoms' orbitals, made orthogonal by Löwdin's method, and our own script averages over energy, so counts and shares are approximate.", "A shell's centre is the mean energy of the middle 80% of its filled states, over all its element's atoms, and its marks are the means around their 10% and 90% points. Its count includes its share of the bonds, so a formally empty shell has one too.", "Energies are from the Fermi level, and states are counted down to −12 eV. A shell may have gaps between its marks, so its centre is a mean and needn't be a level. Weight in a distant band can pull a mark far out, and the centre too.", "Densities of states are of both spins, and are converged to about 5%, except beside narrow peaks and in dips. Those at the Fermi level are averaged over about 0.1 eV, so beside a steep edge they take in its tail.", "The rest of the states lies in shells that aren't named, such as most elements' outer s, or in no orbital, as between the atoms. Most metals' empty p shells aren't projected on, so their neighbours' counts and shares take in part of that weight.", "These states are calculated without spin–orbit coupling, which would split Pt 5d.", "The remaining notes are on the crystal's structure and ground state.", "r²SCAN puts the magnetic metals Cr, Fe and Co too low in energy beside many of their compounds, so one that has been made can seem unstable, most of all where that element is among its competing phases.", "r²SCAN can give a metal moments that are too large, or that the real one lacks, and can choose the wrong order."], "caution": "The crystal's structure or ground state is in some doubt; see the notes after the results.", "values": {"filled_shells": {"Co 3d": {"electrons_per_atom": 7.6, "centre_eV": -2.76, "lower_mark_eV": -5.1, "upper_mark_eV": -0.7}, "Ni 3d": {"electrons_per_atom": 8.7, "centre_eV": -2.12, "lower_mark_eV": -4.3, "upper_mark_eV": -0.6}, "Pt 5d": {"electrons_per_atom": 9.0, "centre_eV": -3.63, "lower_mark_eV": -6.2, "upper_mark_eV": -0.9}}, "states_at_the_fermi_level_per_eV_per_atom": 0.92, "mean_states_per_eV_per_atom_in_ranges_from_the_fermi_level": {"−1.5 to 0 eV": 1.38, "−0.3 to 0 eV": 0.96, "0 to 0.3 eV": 0.9, "0 to 1.5 eV": 0.68}, "shares_at_the_fermi_level_percent": {"Pt 5d": 53, "Ni 3d": 29, "Co 3d": 11, "the rest": 8}, "states_at_the_fermi_level_per_eV_per_atom_of_its_element": {"Co 3d": 0.89, "Ni 3d": 1.19, "Pt 5d": 0.73}}, "structure": {"cell": {"a": 4.669, "b": 4.708, "c": 6.073, "alpha": 82.85, "beta": 75.01, "gamma": 79.23}, "sites": [["Co", "1a", 0, 0, 0], ["Ni", "2i", 0.1116, 0.2265, 0.5545], ["Pt", "2i", 0.2156, 0.4546, 0.1179], ["Pt", "2i", 0.3203, 0.6797, 0.6641], ["Pt", "2i", 0.4406, 0.8936, 0.227]], "relaxed_in": "r²SCAN", "starting_structure": "a calculated one from the Alexandria database"}, "ground_state": {"method": "r²SCAN", "program": "our DFT code", "energy_above_hull_meV_per_atom": 45, "magnetic_order": "ferromagnetic"}, "notes_on_the_results": {"notes": ["Within 1.5 eV of the Fermi level the density of states, per eV and atom and averaged over about 0.1 eV, is highest (1.83) at −1.45 eV. Within 1.5 eV of the Fermi level it is lowest (0.32) at the upper end of that range.", "The remaining notes are on the crystal's structure and ground state.", "The crystal lies 45 meV per atom above another structure of this formula, one built by analogy with a form of Fe₂CoPt₆, in space group Fmmm."]}, "run_times": {"this_property": ["Our DFT code, r²SCAN single point with density of states (9 atoms, 384 k-points, 2,310-point k-mesh for the density of states, spin-polarised): 2.4 min on 16 vCPUs (AMD EPYC)."]}}